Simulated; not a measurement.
{"formula": "CrPaSb2O8", "space_group": "Cmmm", "property": "magnetic ground state among collinear orders", "method": {"name": "r²SCAN+U (U = 1 eV on Cr)", "program": "dft", "known_error": "On oxides and halides with a U in our tests, it told rightly whether a magnet has a net moment or is an antiferromagnet in 158 of 184, missed measured ordered moments by 0.3 μB on average, and gave an order to 10 of 11 that really have none."}, "notes": ["The moments are spins alone, and a site's is that within a sphere whose radius is about 0.4 of its atom's shortest bond.", "A label such as O1 counts that element's sites, in the structure's order.", "The values with spin–orbit coupling rest on a further run, with no atom moved and the spins started along c. All the others leave it out.", "Few compounds of Pa have been made, so a missing competing phase is likelier than usual."], "caution": "Some of these results are doubtful; see the notes after them.", "structure": {"cell": {"a": 6.846, "b": 6.901, "c": 6.64}, "sites": [["Cr", "2a", 0, 0, 0], ["Pa", "2d", 0, 0, 0.5], ["Sb", "4l", 0, 0.5, 0.2336], ["O", "4i", 0, 0.2985, 0], ["O", "4j", 0, 0.3207, 0.5], ["O", "8o", 0.1899, 0, 0.2377]], "relaxed_in": "r²SCAN+U (U = 1 eV on Cr)", "starting_structure": "a calculated one from the Alexandria database"}, "values": {"magnetic_order": "antiferromagnetic", "kind_of_order_is_decided_in_this_method": true, "net_moment_μB_per_formula_unit": 0.0, "site_moments_μB": {"Cr": [2.55, -2.55], "O1": [0.04, -0.04]}, "with_spin_orbit": {"sizes_of_spin_moments_μB": {"Cr": 2.55}}, "without_it_on_the_same_k_points": {"sizes_of_spin_moments_μB": {"Cr": 2.55}}, "list_of_orders": [{"order": "the ground state's order (spins opposed in all of the Cr–Cr pairs at 4.86 Å and none at 6.64 Å)", "energy_meV_per_magnetic_atom": -22}, {"order": "spins opposed in all of the Cr–Cr pairs at 4.86 Å and all at 6.64 Å", "energy_meV_per_magnetic_atom": -1.2}, {"order": "spins opposed in none of the Cr–Cr pairs at 4.86 Å and all at 6.64 Å", "energy_meV_per_magnetic_atom": -0.5}, {"order": "spins opposed in half of the Cr–Cr pairs at 4.86 Å and all at 6.64 Å", "energy_meV_per_magnetic_atom": -0.4}, {"order": "parallel spins", "energy_meV_per_magnetic_atom": 0}]}, "ground_state": {"method": "r²SCAN+U", "program": "dft", "energy_above_hull_meV_per_atom": 205}, "notes_on_the_results": {"notes": ["By their coarse meshes of k-points, the list's energies can be several meV off.", "Spins are opposed in all of the Cr–Cr pairs at 4.86 Å and in none at 6.64 Å. The spins form alternating (010) layers, 3.5 Å apart.", "This is the lowest state found from seven collinear starts. The list's distances and energies, per Cr, are from rougher runs with fewer k-points, on the structure relaxed from parallel spins. With the full k-points, and relaxed only where that promised a gain, this state lies 24 meV per Cr below parallel spins. Relaxing this order promised next to no gain, so its structure is the one to which the parallel start relaxed. The list leaves out further states, from −0.3 up.", "The electrons with a U may settle in several states, and this is the lowest that a search found in this cell.", "The crystal comes out as a metal with its U, which suits insulators: a U favours moments, and an order of charges or orbitals that would open a gap can be missed."]}}